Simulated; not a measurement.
{"formula": "SrMg2S3", "space_group": "P-3m1", "property": "phonon spectrum", "method": {"name": "harmonic phonons by finite displacements in r²SCAN", "program": "The DFT code for the forces and phonopy 4.13 for the interpolation, with our own scripts for the force constants and sums", "known_error": "In our tests of r²SCAN on insulators without moments, the highest optical frequency at Γ, without any longitudinal shift, was typically 1.3% from the measured one (91 crystals) and the entropy at 298 K 1.2% (62), with nine in ten within about 6 and 4%, but one soft polar mode was 30% too low."}, "notes": ["The force constants are from frozen waves at 8 distinct wavevectors, on a superlattice that is at least 15 Å across.", "The LO–TO splitting is from Born charges and ε∞ found by perturbation theory with r²SCAN.", "The optical frequencies at Γ are without the shift of the longitudinal modes.", "The sums over the modes are given whether or not the crystal survives to each temperature, and leave out anharmonicity and thermal expansion.", "An instability between the calculated wavevectors could be missed, as could a weak one to a uniform strain.", "The Debye temperature is that of a Debye spectrum with the same mean frequency, and can lie far from the usual one, which rests on the sound waves.", "The dispersion's lines are in the reciprocal axes of the conventional cell, and run from Γ up to the wave that doubles the primitive cell. A point with * is interpolated, which is least sure for the lowest branches, and can make a real mode imaginary. At ζ = 0 the longitudinal modes have their shift for that direction.", "The remaining notes are on the crystal's structure and ground state.", "The gap in r²SCAN is typically 20 to 30% too narrow, by our tests."], "values": {"has_imaginary_modes": false, "highest_frequency_cm-1": 368, "optical_frequencies_at_gamma_cm-1": [106, 106, 139, 139, 168, 168, 178, 215, 215, 219, 219, 234, 236, 315, 360], "highest_longitudinal_frequency_at_gamma_cm-1": 368, "frequencies_at_zone_boundary_cm-1": {"A": [55, 55, 76, 76, 99, 128, 152, 152, 164, 164, 214, 214, 219, 219, 280, 288, 363, 366], "M": [93, 95, 138, 146, 157, 170, 176, 181, 194, 214, 222, 231, 234, 235, 267, 272, 280, 306], "L": [97, 102, 145, 154, 160, 164, 174, 177, 182, 197, 228, 230, 240, 244, 266, 267, 284, 307]}, "dispersion_cm-1": {"(ζ, 0, 0)": {"ζ = 0": [0, 0, 0, 106, 106, 139, 139, 168, 177, 178, 215, 219, 219, 234, 236, 315, 360, 361], "ζ = 1/8*": [42, 47, 75, 112, 121, 139, 142, 170, 184, 191, 216, 221, 221, 231, 240, 304, 335, 358], "ζ = 1/4": [72, 84, 123, 124, 139, 149, 157, 172, 194, 215, 219, 220, 226, 230, 248, 283, 296, 344], "ζ = 3/8*": [88, 96, 136, 136, 155, 158, 170, 190, 196, 205, 222, 227, 232, 243, 253, 271, 279, 323], "ζ = 1/2": [93, 95, 138, 146, 157, 170, 176, 181, 194, 214, 222, 231, 234, 235, 267, 272, 280, 306]}, "(ζ, ζ, 0)": {"ζ = 0": [0, 0, 0, 106, 106, 139, 139, 168, 177, 178, 215, 219, 219, 234, 236, 315, 360, 361], "ζ = 1/6*": [88, 93, 124, 132, 143, 156, 170, 180, 192, 211, 221, 222, 229, 234, 250, 279, 283, 333], "ζ = 1/4": [97, 120, 135, 158, 161, 177, 184, 191, 202, 213, 215, 233, 242, 244, 250, 267, 272, 294], "ζ = 1/3*": [98, 135, 135, 164, 179, 179, 195, 198, 198, 213, 213, 240, 251, 251, 261, 261, 261, 266], "ζ = 1/2": [93, 95, 138, 146, 157, 170, 176, 181, 194, 214, 222, 231, 234, 235, 267, 272, 280, 306]}, "(0, 0, ζ)": {"ζ = 0": [0, 0, 0, 106, 106, 139, 139, 168, 168, 194, 215, 215, 219, 219, 234, 311, 360, 368], "ζ = 1/8*": [17, 17, 29, 102, 102, 141, 141, 168, 168, 184, 215, 215, 219, 219, 242, 309, 360, 368], "ζ = 1/4*": [33, 33, 56, 93, 93, 146, 146, 165, 167, 167, 215, 215, 219, 219, 256, 304, 361, 367], "ζ = 3/8*": [47, 47, 83, 83, 83, 143, 150, 150, 165, 165, 215, 215, 219, 219, 270, 296, 363, 367], "ζ = 1/2": [55, 55, 76, 76, 99, 128, 152, 152, 164, 164, 214, 214, 219, 219, 280, 288, 363, 366]}}, "density_of_states": {"bin_width_cm-1": 20, "percent_of_modes": [0, 0, 1, 2, 7, 4, 6, 9, 10, 11, 9, 15, 9, 8, 4, 2, 2, 1, 0]}, "mean_frequency_cm-1": 198, "mean_frequency_by_element_cm-1": {"Sr": 134, "Mg": 198, "S": 219}, "debye_temperature_of_the_mean_frequency_K": 380, "widest_gap_cm-1": 0, "zero_point_energy_meV_per_atom": 36.8, "vibrational_free_energy_meV_per_atom": {"50 K": 37, "100 K": 34, "200 K": 20, "298 K": -5, "600 K": -124, "1000 K": -341}, "vibrational_entropy_J_per_K_mol_atoms": {"50 K": 1.7, "100 K": 7.7, "200 K": 19.9, "298 K": 28.7, "600 K": 45.4, "1000 K": 58.0}, "isochoric_heat_capacity_J_per_K_mol_atoms": {"50 K": 4.5, "100 K": 13.5, "200 K": 20.9, "298 K": 23.0, "600 K": 24.4, "1000 K": 24.8}, "isochoric_specific_heat_at_298_K_J_per_g_K": 0.593, "mean_on_site_force_constant_N_per_m": {"Sr": 109, "Mg": 61, "S": 97}, "rms_displacement_along_one_axis_at_298_K_Å": {"Sr": 0.087, "Mg": 0.104, "S": 0.087}, "rms_displacement_along_one_axis_at_0_K_Å": {"Sr": 0.041, "Mg": 0.062, "S": 0.052}, "rms_displacement_by_axis_at_298_K_Å": {"Sr": {"c": 0.092, "perpendicular to c": 0.084}, "Mg": {"c": 0.1, "perpendicular to c": 0.106}, "S": {"c": 0.085, "perpendicular to c": 0.088}}}, "structure": {"cell": {"a": 3.875, "c": 9.542}, "sites": [["Sr", "1a", 0, 0, 0], ["Mg", "2d", "1/3", "2/3", 0.3461], ["S", "1b", 0, 0, 0.5], ["S", "2d", "1/3", "2/3", 0.8029]], "relaxed_in": "r²SCAN", "starting_structure": "a calculated one from the Open Quantum Materials Database"}, "ground_state": {"method": "r²SCAN", "program": "dft", "energy_above_hull_meV_per_atom": 76, "magnetic_order": "none"}, "notes_on_the_results": {"notes": ["The zone's boundary is listed only where a wave doubles the cell. The softest mode there has 66% of its kinetic energy on Sr and 27% on S, and moves the atoms mostly perpendicular to c. Sr moves furthest.", "The spectrum has no gap wider than 6 cm⁻¹."]}, "run_times": {"this_property": ["r²SCAN single point, 27 runs: from 11 s (6 atoms, 192 k-points) to 55 s (12 atoms, 96 k-points) on 4 vCPUs (Intel Xeon), summing to 15 min.", "r²SCAN single point, 23 runs (24 atoms, 48 k-points): 8 to 45 s each on 16 vCPUs, summing to 8.8 min.", "r²SCAN DFPT permittivity and Born charges with their ground state (6 atoms, 72 k-points, further k-points of its own for the field's response): 14 s on 4 vCPUs (Intel Xeon).", "phonopy, phonon spectrum and thermal properties from given force constants (6 atoms): 2 s on 4 vCPUs (AMD EPYC).", "phonopy, phonon density of states from given force constants (6 atoms): 1 s on 4 vCPUs (AMD EPYC).", "phonopy, phonon dispersion from given force constants (6 atoms): 1 s on 4 vCPUs (AMD EPYC).", "Together these used 3.4 vCPU-hours."]}}